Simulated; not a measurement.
{"formula": "Zr5C4", "space_group": "R-3m", "property": "surface energy and work function", "of": {"face": "(0 0 0 1)", "termination": "Zr, with C at 1.15 Å beneath it as cut"}, "method": {"name": "r²SCAN on a slab", "program": "dft", "known_error": "In our r²SCAN tests on four faces of Fe and Ni, work functions were 0.25 to 1.0 eV too low, and Fe's mean surface energy matched measurement; other magnets' are untested."}, "notes": ["The slab was started in the crystal's magnetic order, and no other was tried at the face.", "The surface stress is rough: in our test on one face of a metal, it went from 0.8 to 1.9 N/m with the mesh and the thickness.", "The cut breaks 30.9 Zr–Zr (3.51 Å) bonds per nm², for the two new faces together.", "The slab is bare and stoichiometric. A learned potential (PET-OMat) chose its cut and starting positions, from which r²SCAN relaxed it. A reconstruction may have been missed, and no other thickness was tried."], "caution": "The crystal's structure or ground state is in some doubt; see the notes after the results.", "structure": {"cell": {"a": 3.348, "c": 40.501}, "sites": [["Zr", "3a", 0, 0, 0], ["Zr", "6c", 0, 0, 0.2028], ["Zr", "6c", 0, 0, 0.3986], ["C", "6c", 0, 0, 0.1021], ["C", "6c", 0, 0, 0.2995]], "relaxed_in": "r²SCAN", "starting_structure": "a calculated one, made by putting other elements into a structure from the Materials Project or the Crystallography Open Database and relaxing it with the learned potential PET-OMat", "slab": {"atoms": 9, "thickness_A": 13.5, "surface_cell": {"a": 3.35, "b": 3.35, "gamma": 120.0}}}, "values": {"surface_energy_J_per_m2": 1.34, "work_function_eV": 3.66, "tensile_surface_stress_averaged_over_directions_N_per_m": 0.9, "outer_atoms_move_out_from_slab_middle_A": {"Zr": -0.01}}, "ground_state": {"method": "r²SCAN", "program": "dft", "energy_above_hull_meV_per_atom": 51, "magnetic_order": "ferromagnetic", "kind_of_order_is_decided_in_this_method": false}, "notes_on_the_results": {"notes": ["The remaining notes are on the crystal's structure and ground state.", "The magnetic order is undecided, since the lowest states are too close to rank with confidence. DFT often gives a metal weak moments that the real one lacks, so this one's may not be real."]}, "run_times": {"this_property": ["The learned potential PET-OMat, first guess at the structure, which DFT may not use (9 atoms): 10 s on 4 vCPUs (Intel Xeon).", "The learned potential PET-OMat, screening and relaxations of candidate slabs, 3 runs (at most 96 atoms): from 44 s (1 face) to 90 s (14 faces) on 16 vCPUs, summing to 3.0 min.", "r²SCAN relaxation in a fixed cell (9 atoms, 121 k-points, spin-polarised, cell with vacuum, 4 steps): 12 s on 4 vCPUs (AMD EPYC 9R45).", "r²SCAN single point, 2 runs (9 atoms, spin-polarised): 25 s (289 k-points, cell with vacuum) and 95 s (1,445 k-points) on 4 vCPUs (Intel Xeon).", "r²SCAN relaxation in a fixed cell, 2 runs (36 atoms, 33 k-points, spin-polarised, cell with vacuum): 6.6 min (14 steps) and 6.7 min (7 steps) on 16 vCPUs (AMD EPYC).", "r²SCAN single point, 4 runs (spin-polarised): from 72 s (9 atoms, 1,632 k-points) to 2.7 min (36 atoms, 68 k-points, cell with vacuum) on 16 vCPUs (AMD EPYC), summing to 7.4 min.", "Together these used 6.5 vCPU-hours.", "These runs were for 3 cuts of its faces together."]}}